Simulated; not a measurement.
{"formula": "Cu3PSe4", "space_group": "I-42m", "property": "point defect", "of": {"defect": "Sb on Se's site"}, "method": {"name": "r²SCAN supercell at one k-point, searched from several starting structures in PBEsol, corrected for its size, and set against HSE06's band edges", "program": "VASP 6.6.1, with our DFT code for the band edges and the permittivity, and pydefect 0.10.1 for the correction", "known_error": "Twenty-four acceptors' levels were 0.26 eV from measured ones on average, and mostly too deep; formation energies were 0.5 eV off for Schottky and Frenkel pairs, nearly all in halides, and a like calculation of neutral oxygen vacancies was 0.8 eV off."}, "notes": ["Charges from +1 to −1 were calculated, in a supercell of 48 atoms whose images lie 10.2 Å apart. There, at one mean-value k-point, away from Γ, VASP relaxed nine defect structures with PBEsol, and then, with r²SCAN, the best at each charge that the defect held. A relaxation stops, often at its first step in the second functional, once it is predicted to gain under 4 meV more in the first or 8 meV in the second, and that gain is counted. One that runs out of steps may have up to 50 meV left. The size correction (after Kumagai and Oba) uses a static permittivity of 14.1 to 14.2 by axis, from our DFT code's perturbation theory with r²SCAN. That functional gives this crystal a direct gap of only 0.28 eV, so the permittivity is a rough one, from a coarse k-mesh that avoids the points of high symmetry.", "The remaining notes are on the crystal's structure and ground state.", "r²SCAN puts Cu's and Ag's filled d levels too high, so such a compound's gap is typically 0.6 to 1.1 eV too narrow, and can close."], "caution": "Some of these results are doubtful; see the notes after them.", "values": {"host_band_gap_eV": 0.95, "stable_charges": [0], "further_charges_may_be_stable": true, "transition_levels": [], "formation_energy_with_fermi_level_at_valence_band_top_eV": {"+1": 1.88, "0": 1.36, "-1": 2.57}, "formation_energy_with_fermi_level_in_mid_gap_eV": 1.36, "growth_for_these_energies": {"favours_the_defect": "most", "chemical_potentials_from_elements_at_0_K_eV": {"Sb": -0.41, "Se": -0.23}, "in_equilibrium_with": ["solid CuSe from our own calculations", "solid CuP₂ from the Materials Project", "solid Cu₃SbSe₄ from the Materials Project"]}, "unpaired_electrons": {"0": 1}}, "structure": {"cell": {"a": 5.497, "c": 10.826}, "sites": [["Cu", "2a", 0, 0, 0], ["Cu", "4d", 0, 0.5, 0.25], ["P", "2b", 0, 0, 0.5], ["Se", "8i", 0.239, 0.239, 0.3767]], "relaxed_in": "r²SCAN", "starting_structure": "a calculated one from the Open Quantum Materials Database"}, "ground_state": {"method": "r²SCAN", "program": "our DFT code", "energy_above_hull_meV_per_atom": 0, "magnetic_order": "none"}, "notes_on_the_results": {"notes": ["Aligned by the mean electrostatic potential, HSE06's valence-band top lies 0.54 eV below r²SCAN's, and its conduction-band bottom 0.13 eV above r²SCAN's, whose gap is 0.27 eV with the supercell's settings. Unless it is said below, a deep level stays put while those edges move, so its depth changes by that edge's shift.", "The defect is neutral at every Fermi level, with no level in the gap. No negative state was found to be stable in the gap (though the crossing (0/−1) lies only 0.26 eV inside the conduction band).", "At a charge of 0, with one unpaired electron and 43% of the atoms' spin on one Sb and two Cu, it has 3 Cu at 2.50 Å and 1 P at 2.53 Å, where Se had 1 P at 2.29 Å and 3 Cu at 2.38 to 2.43 Å.", "Not every starting structure settled in the search for a distortion that traps a hole at a charge of −1, so a lower state at a charge of 0 may have been missed.", "At a charge of +1 and −1, where it isn't stable, the last carriers may be the band's own, which only so small a cell holds near the defect. By a count of its electrons this Sb is a single acceptor, with a closed shell at a charge of −1. That misses being stable by no more than this method can err, so it may well be stable. In our runs such a defect very seldom keeps an odd electron at every Fermi level, so another stable charge and its level may well have been missed. Only the nearest neighbours are listed, so longer bonds may be left out.", "Another form of this crystal is 4 meV per atom lower, so this one may be unstable to a distortion that this supercell can't hold."]}, "run_times": {"this_property": ["Our DFT code, r²SCAN single point (8 atoms, 75 k-points): 7 s on 4 vCPUs (AMD EPYC).", "Our DFT code, HSE06 single point with band energies (8 atoms, 5×5×5 k-mesh, bands at 3 k-points): 78 s on 16 vCPUs (AMD EPYC).", "Our DFT code, HSE06 single point (8 atoms, 5×5×5 k-mesh): 36 s on 16 vCPUs (AMD EPYC).", "Our DFT code, r²SCAN single point with band energies (8 atoms, 147 k-points, bands at 4 k-points): 11 s on 4 vCPUs (AMD EPYC).", "Our DFT code, r²SCAN DFPT permittivity and Born charges with their ground state (8 atoms, 75 k-points): 13 min on 4 vCPUs (AMD EPYC).", "Our DFT code, r²SCAN DFPT Γ-point phonons with their ground state (8 atoms, 75 k-points): 15 min on 16 vCPUs (AMD EPYC).", "pydefect, finite-size charge corrections, 9 runs: 2 to 3 s each on 4 vCPUs, summing to 19 s.", "Its runs, timed or not, include those on the perfect crystal, and any on an element, but not those behind its hull of competing phases."]}}